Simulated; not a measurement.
{"formula": "Cs2Te4O9", "space_group": "I-42d", "property": "orbital make-up of the electronic states", "method": {"name": "r²SCAN, with Löwdin's projections of the states", "program": "our DFT code", "known_error": "In our tests on 61 crystals, our DFT code and VASP agreed within 0.05 eV on a centre and 1 point on a share nine times in ten, but another choice of orbitals often changes a share by 10 to 60% of itself, and typically moves a centre by 0.1 eV, or by 0.3 for an early metal's d and 0.7 for a metal's p."}, "notes": ["Our DFT code projects the states on free atoms' orbitals, made orthogonal by Löwdin's method, and our own script averages over energy, so counts and shares are approximate.", "A shell's centre is the mean energy of the middle 80% of its filled states, over all its element's atoms, and its marks are the means around their 10% and 90% points. Its count includes its share of the bonds, so a formally empty shell has one too.", "What a shell has below the lowest energy that is counted, as in the 2s bands of N, O and F, is left out, so its count can be short.", "Energies are from the valence-band top, and states are counted down to −12 eV, or −17 for Cs 5p and Te 5s. A shell may have gaps between its marks, so its centre is a mean and needn't be a level. Weight in a distant band can pull a mark far out, and the centre too.", "The shares of the highest filled and the lowest empty state are means over any states that are degenerate with them. Those within 0.3 eV can differ, since a flatter band nearby can outweigh that state.", "The rest of the states lies in shells that aren't named, such as most elements' outer s, or in no orbital, as between the atoms. Most metals' empty p shells aren't projected on, so their neighbours' counts and shares take in part of that weight.", "The empty d shell of Cs isn't projected on, so the other atoms' shares take in part of that weight.", "These states are calculated without spin–orbit coupling, which would split Cs 5p and Te 5p.", "The remaining notes are on the crystal's structure and ground state.", "The gap in r²SCAN is typically 20 to 30% too narrow, by our tests."], "values": {"filled_shells": {"Cs 5p": {"electrons_per_atom": 6.0, "centre_eV": -6.91, "lower_mark_eV": -7.2, "upper_mark_eV": -6.3}, "Te 5s": {"electrons_per_atom": 1.4, "centre_eV": -8.13, "lower_mark_eV": -11.1, "upper_mark_eV": -0.6}, "Te 5p": {"electrons_per_atom": 1.9, "centre_eV": -4.32, "lower_mark_eV": -7.0, "upper_mark_eV": -1.0}, "O 2p": {"electrons_per_atom": 5.0, "centre_eV": -2.6, "lower_mark_eV": -6.3, "upper_mark_eV": -0.8}}, "shares_within_0.3_eV_of_the_valence_band_top_percent": {"O 2p": 69, "Te 5s": 14, "Te 5p": 13, "the rest": 4}, "shares_within_0.3_eV_of_the_conduction_band_bottom_percent": {"Te 5p": 64, "O 2p": 13, "Te 5s": 1, "the rest": 22}, "shares_of_the_highest_filled_state_percent": {"O 2p": 67, "Te 5s": 15, "Te 5p": 14, "the rest": 4}, "shares_of_the_lowest_empty_state_percent": {"Te 5p": 68, "O 2p": 11, "Te 5s": 2, "the rest": 20}}, "structure": {"cell": {"a": 10.8, "c": 20.615}, "sites": [["Cs", "8c", 0, 0, 0.2455], ["Cs", "8d", 0.2803, 0.25, 0.125], ["Te", "16e", 0.1108, 0.1341, 0.4283], ["Te", "16e", 0.1212, 0.1247, 0.9381], ["O", "8c", 0, 0, 0.398], ["O", "16e", 0.0039, 0.7015, 0.7661], ["O", "16e", 0.0544, 0.2147, 0.3482], ["O", "16e", 0.0658, 0.1714, 0.0207], ["O", "16e", 0.1739, 0.7144, 0.0527]], "relaxed_in": "r²SCAN", "starting_structure": "a calculated one from the Materials Project"}, "ground_state": {"method": "r²SCAN", "program": "our DFT code", "energy_above_hull_meV_per_atom": 0, "magnetic_order": "none"}, "notes_on_the_results": {"notes": ["The highest energy at which Cs 5p holds most of the states is −6.54 eV, and the next band begins 0.15 eV above that."]}, "run_times": {"this_property": ["Our DFT code, r²SCAN single point with density of states (60 atoms, 3×3×3 k-mesh, 6×6×6 k-mesh for the density of states): 10 min on 16 vCPUs (Intel Xeon)."]}}